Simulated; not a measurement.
{"formula": "Na5VO5", "space_group": "Pbcm", "property": "surface energy and band edges", "of": {"face": "(0 1 0)", "termination": "O, with O at 0.68 Å and 3 Na at 1.13 Å beneath it as cut"}, "method": {"name": "r²SCAN on a slab, with HSE06 for the band edges that are marked so", "program": "dft", "known_error": "In our tests on ten faces, ionisation energies were on average 0.4 eV off in HSE06 and 0.8 in r²SCAN, and up to 1.1 and 1.7 too low (MgO), and seven faces' affinities 0.3 and 0.4 eV off on average, and up to 0.9 and 1.2; the surface energy is untested."}, "notes": ["The cut breaks 31.8 Na–O (2.43 to 3.08 Å) bonds per nm², for the two new faces together.", "The slab is bare and stoichiometric. A learned potential (PET-OMat) chose its cut and starting positions, from which r²SCAN relaxed it, with its middle held. A reconstruction may have been missed.", "The remaining notes are on the crystal's structure and ground state.", "In our tests on thirteen oxides of pentavalent V, the gap in r²SCAN was from 13% narrower than the measured one to 30% wider, and more often wider."], "caution": "The crystal's structure or ground state is in some doubt; see the notes after the results.", "structure": {"cell": {"a": 5.742, "b": 15.951, "c": 6.564}, "sites": [["Na", "4c", 0.0209, 0.25, 0], ["Na", "4d", 0.1754, 0.0839, 0.25], ["Na", "4d", 0.5061, 0.2307, 0.25], ["Na", "8e", 0.2805, 0.5814, 0.0145], ["V", "4d", 0.2877, 0.4071, 0.25], ["O", "4d", -0.0089, 0.9461, 0.25], ["O", "4d", 0.1404, 0.6726, 0.25], ["O", "4d", 0.4812, 0.4887, 0.25], ["O", "8e", 0.3448, 0.1532, 0.5391]], "relaxed_in": "r²SCAN", "starting_structure": "a calculated one from the Materials Project", "slab": {"atoms": 88, "thickness_A": 31.9, "surface_cell": {"a": 5.74, "b": 6.56, "gamma": 90.0}}}, "values": {"surface_energy_J_per_m2": 0.58, "ionisation_energy_eV": 4.59, "electron_affinity_eV": 2.12, "ionisation_energy_hse06_eV": 5.27, "electron_affinity_hse06_eV": 1.6, "gap_at_face_eV": 2.47, "tensile_surface_stress_averaged_over_directions_N_per_m": -0.4, "outer_atoms_move_out_from_slab_middle_A": {"O": -0.05}}, "ground_state": {"method": "r²SCAN", "program": "dft", "energy_above_hull_meV_per_atom": 0, "magnetic_order": "none"}, "notes_on_the_results": {"notes": ["The remaining notes are on the crystal's structure and ground state.", "Learned potentials relaxed some other structures of this formula and put them higher, and DFT didn't calculate them, so one may still be lower."]}, "run_times": {"this_property": ["The learned potential PET-OMat, first guess at the structure, which DFT may not use (44 atoms): 16 s on 4 vCPUs (AMD EPYC).", "The learned potential PET-OMat, screening and relaxations of candidate slabs, 4 runs: from 2.9 min (at most 128 atoms, 1 face) to 18 min (at most 200 atoms, 9 faces) on 16 vCPUs, summing to 30 min.", "r²SCAN relaxation in a fixed cell, 8 runs (cell with vacuum): from 27 s (44 atoms, 9 k-points, 5 steps) to 2.5 min (220 atoms, 2 k-points, 6 steps) on 16 vCPUs, summing to 9.2 min.", "r²SCAN single point, 13 runs: from 19 s (44 atoms, 16 k-points, cell with vacuum) to 7.0 min (220 atoms, 6 k-points, cell with vacuum) on 16 vCPUs (Intel Xeon), summing to 21 min.", "r²SCAN single point, 2 runs (cell with vacuum): 31 s (44 atoms, 6 k-points) and 49 s (88 atoms, 2 k-points) on 4 vCPUs (Intel Xeon).", "r²SCAN single point with band energies, 4 runs (cell with vacuum): from 80 s (132 atoms, 8 k-points, bands at 14 k-points) to 12 min (220 atoms, 6 k-points, bands at 17 k-points) on 16 vCPUs, summing to 24 min.", "r²SCAN single point with band energies (44 atoms, 18 k-points, bands at 1 k-point): 31 s on 4 vCPUs (Intel Xeon).", "HSE06 single point with band energies (44 atoms, 18 k-points, bands at 4 k-points): 49 s on 32 vCPUs (Intel Xeon).", "HSE06 single point, 4 runs (cell with vacuum): from 68 s (44 atoms, 6 k-points) to 4.8 min (132 atoms, 2 k-points) on 16 vCPUs (Intel Xeon), summing to 12 min.", "Together these used 26 vCPU-hours.", "These runs were for 4 cuts of its faces together."]}}